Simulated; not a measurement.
{"formula": "MgInSn2", "space_group": "Cmcm", "property": "optical response and colour of a metal", "method": {"name": "r²SCAN", "program": "dft", "known_error": "In our tests on 21 metals, its reflectance near 633 nm missed the measured one by 4 percentage points in the median, but by 19 to 28 in copper, TiN and AuAl₂, and in an earlier test by 38 in VN."}, "notes": ["The spectrum is that of independent particles, without local fields or spin–orbit coupling. The free electrons' damping isn't calculated, but taken as 0.1 eV. The transitions between bands are smeared by 0.1 eV, and their lifetimes, which would smooth peaks and dips, are left out.", "A reflectance is a flat surface's at normal incidence, and the colour is that of its mirror reflection in daylight. They and ε are means over polarisations. The film is free-standing and has that mean ε, and the sunlight is AM1.5G. The sphere is far smaller than the wavelength, and a value for a range is a mean over photon energy.", "The lowest plasmon is taken as the first energy at which ε₁ rises through zero with an ε₂ under 2, or under 5 if that zero is sharp. The strongest peak of energy loss can lie far higher. Over 8 eV ε₁ often grazes zero, so the plasmon can be many eV wide, and another zero could have counted. Its energy hasn't been tested against measurement.", "The remaining notes are on the crystal's structure and ground state.", "r²SCAN puts grey tin, the reference for Sn, about 0.1 eV per atom too far below white tin, the metal (against the real difference in Mehl et al., arXiv:2010.07168). So a metal's formation energy can be about 0.1 eV too high for each Sn atom, as our fit to measured intermetallics also finds, with a wide scatter. That changes its energy above the hull only where elemental Sn is a competing phase."], "caution": "The crystal's structure or ground state is in some doubt; see the notes after the results.", "structure": {"cell": {"a": 4.291, "b": 11.049, "c": 8.97}, "sites": [["Mg", "4c", 0, 0.1824, 0.25], ["In", "4c", 0, 0.909, 0.25], ["Sn", "8f", 0, 0.3572, 0.5131]], "relaxed_in": "r²SCAN", "starting_structure": "a calculated one from the Alexandria database"}, "values": {"unscreened_plasma_energy_of_free_electrons_eV": 6.35, "least_unscreened_plasma_energy_over_polarisations_eV": 5.63, "polarisation_of_plasmon_and_onset": "along b", "lowest_plasmon_eV": 12.26, "interband_onset_eV": null, "reflectance_percent": {"450 nm": 80, "550 nm": 76, "633 nm": 75, "650 nm": 75}, "permittivity_at_633_nm": {"ε1": -24, "ε2": 32}, "interband_ε2": {"0.5 eV": 106, "0.75 eV": 69, "1 eV": 62, "1.25 eV": 44, "1.5 eV": 45, "2 eV": 31, "3 eV": 10, "5 eV": 2.2}, "plasmonic_quality_−ε1/ε2_at_633_nm": 0.74, "colour_CIELAB": {"L*": 90, "a*": 0, "b*": -2, "C*": 2}, "sunlight_absorbed_by_an_opaque_piece_percent": 23, "daylight_through_a_10_nm_film_percent": 11, "width_of_hyperbolic_range_eV": 0.0, "absorption_of_a_small_sphere_in_water_um2_per_um3": {"400 to 700 nm": 6.9, "700 to 1350 nm": 2.6}, "mean_interband_ε2_from_800_to_2500_nm": 62}, "ground_state": {"method": "r²SCAN", "program": "dft", "energy_above_hull_meV_per_atom": 140, "magnetic_order": "none"}, "notes_on_the_results": {"notes": ["The free electrons' plasma energy is 6.35 eV (6.2 along a, 7.1 along b and 5.6 along c). The plasmon is given for light polarised along b, where the crystal conducts best. With the transitions between bands, the lowest plasmon lies at 12.26 eV, where that polarisation's ε₁ rises through zero and ε₂, with the free electrons' part, is 0.16.", "For light polarised along b, the ε₂ of the transitions between bands is already over 1 at 0.3 eV, the lowest energy that is looked at, so no onset is given. A clear window, in which it stays under 1 just above the plasmon, is looked for only where the plasmon lies under 5 eV.", "At 633 nm, by axis, ε is −14 + 35i along a, −39 + 30i along b and −19 + 32i along c. Depending on the polarisation, it reflects 70% along a, 83% along b and 73% along c, a contrast of 14 points by the unrounded values.", "The absorption of a small sphere of it in water has no strong, clear peak between 0.5 and 5 eV, but rises to 94 μm² per μm³ by 5 eV. The sphere's plasmon needs ε₁ near −3.5 and a small ε₂.", "The remaining notes are on the crystal's structure and ground state.", "The crystal's relaxation moved far from the starting structure.", "Another structure of this formula, one from Alexandria in space group Cmmm, lies 23 meV per atom below the crystal."]}, "run_times": {"this_property": ["r²SCAN single point with independent-particle optics (8 atoms, 288 k-points, 144-point k-mesh for the optics, 112 bands, k·p interpolation between the k-points): 2.6 min on 4 vCPUs (Intel Xeon)."]}}